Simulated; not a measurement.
{"formula": "LaCo2As2", "space_group": "I4/mmm", "property": "plasma frequency and Fermi velocity", "method": {"name": "r²SCAN", "program": "The DFT code and BoltzTraP2 26.3.1", "known_error": "In our tests on 28 metals, its plasma frequencies missed the measured ones by 13% in the median and were mostly too high, most of all in the magnets Fe and FeSn, at 1.7 and 2.6 times the measured."}, "notes": ["BoltzTraP2 interpolated the bands from 525 irreducible k-points. The sums over the Fermi surface are at 300 K, without spin–orbit coupling. The plasma frequency is Drude's, unscreened. All electrons are taken to have one mean free path λ, which isn't calculated. Correlations that make electrons heavier are left out.", "These are the figures of the magnetic order that is given, and can change much with that order.", "The remaining notes are on the crystal's structure and ground state.", "r²SCAN puts the magnetic metals Cr, Fe and Co too low in energy beside many of their compounds, so one that has been made can seem unstable, most of all where that element is among its competing phases.", "r²SCAN can give a metal moments that are too large, or that the real one lacks, and can choose the wrong order."], "caution": "The crystal's structure or ground state is in some doubt; see the notes after the results.", "values": {"plasma_frequency_eV": 3.99, "rms_fermi_velocity_1e5_m_per_s": 4.6, "resistivity_times_mean_free_path_1e-16_ohm_m2": 15.0, "lowest_plasma_frequency_eV": 3.7, "highest_plasma_frequency_eV": 4.52, "resistivity_times_mean_free_path_along_best_axis_1e-16_ohm_m2": 11.7, "resistivity_times_mean_free_path_along_worst_axis_1e-16_ohm_m2": 17.4, "spin_polarisation_of_current_percent": 39}, "structure": {"cell": {"a": 4.075, "c": 10.39}, "sites": [["La", "2a", 0, 0, 0], ["Co", "4d", 0, 0.5, 0.25], ["As", "4e", 0, 0, 0.359]], "relaxed_in": "r²SCAN", "starting_structure": "a calculated one from the Materials Project"}, "ground_state": {"method": "r²SCAN", "program": "dft", "energy_above_hull_meV_per_atom": 59, "magnetic_order": "ferromagnetic"}, "notes_on_the_results": {"notes": ["The plasma frequency is 3.70 eV in the ab plane and 4.52 along c, with a root mean square of 3.99.", "The resistivity times λ is 17.4 × 10⁻¹⁶ Ω m² in the ab plane and 11.7 along c, with a harmonic mean of 15.0.", "The mean plasma frequency is 3.32 eV for the majority spin and 2.21 eV for the minority spin, which add in squares. In these sums the two spins have 0.24 and 0.25 states per eV and atom, with root-mean-square velocities of 5.46 and 3.57 × 10⁵ m/s. With one relaxation time, the current's spin polarisation is 39%, in favour of the majority spin.", "The remaining notes are on the crystal's structure and ground state.", "Learned potentials relaxed some other structures of this formula and put them higher, and DFT didn't calculate them, so one may still be lower."]}, "run_times": {"this_property": ["r²SCAN single point with band energies (5 atoms, 972 k-points, bands at 89 k-points, spin-polarised): 20 s on 4 vCPUs (AMD EPYC).", "r²SCAN single point with band energies, 4 runs (5 atoms, 972 k-points, spin-polarised): from 12 s (bands at 210 k-points) to 18 s (bands at 525 k-points) on 16 vCPUs (AMD EPYC), summing to 54 s.", "BoltzTraP2, band interpolation and Boltzmann transport, 3 runs (5 atoms, 9 bands): from 10 s (210 irreducible k-points) to 12 s (525 irreducible k-points) on 4 vCPUs (AMD EPYC), summing to 33 s.", "Together these used 18 vCPU-minutes."]}}